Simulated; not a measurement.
{"formula": "CsGeBr3", "space_group": "R3m", "property": "an insulator's optical gap, which is its quasiparticle gap less the exciton's binding", "method": {"name": "G₀W₀ with the Wannier–Mott model, starting from the crystal as relaxed in r²SCAN+rVV10", "program": "dft", "as_run": ["Optical gap by G₀W₀, with the Wannier–Mott model in place of the Bethe–Salpeter equation, in the DFT code, from r²SCAN's states on its structure from r²SCAN+rVV10. Spin–orbit coupling, phonons and the ions' screening are left out."], "by_quantity": ["optical gap: G₀W₀ and the Wannier–Mott model, for the lowest exciton, which may be dark or indirect; with the binding by the Wannier–Mott model"], "in_general": "The lowest singlet exciton's binding energy is taken off G₀W₀'s gap from r²SCAN, which copper can make 1 eV too low. Spin–orbit coupling, phonons and the ions' screening are left out. The result missed 45 measured optical gaps above 3 eV by 0.4 eV on average, against HSE06's 0.8. It was 0.3 eV too high in d⁰ and f⁰ oxides under 5 eV, probably partly because our basis is incomplete, and averaged 0.3 too low above 5 eV. The DFT code calculates the quasiparticle levels and solves the equation. Our own scripts extrapolate both in k-points and basis, subtract the binding from the gap, and use the Wannier–Mott formula for an exciton that is too wide.", "caveats": ["No parameter was fitted to measurement, but r²SCAN is G₀W₀'s usual start here because it came nearest to measured gaps in tests, which may have included this crystal."]}, "notes": ["Optical gap by G₀W₀, with the Wannier–Mott model in place of the Bethe–Salpeter equation, in the DFT code, from r²SCAN's states on its structure from r²SCAN+rVV10. Spin–orbit coupling, phonons and the ions' screening are left out."], "values": {"optical_gap_by_G₀W₀_and_the_Wannier–Mott_model_in_eV": "2.16 (with the binding by the Wannier–Mott model)", "energy_of_the_lowest_direct_exciton_by_G₀W₀_and_the_Wannier–Mott_model_in_eV": 2.16, "excess_of_the_least_direct_gap_over_the_band_gap_by_G₀W₀_before_the_exciton_in_eV": 0, "binding_energy_of_the_exciton_that_the_optical_gap_counts_in_eV": "0.04 (by the Wannier–Mott model)", "band_gap_by_G₀W₀_before_the_exciton_in_eV": 2.2, "is_found_to_have_a_dark_or_weak_lowest_exciton_with_no_bright_line_within_0.4_eV_(counted_as_no_if_its_brightness_isn't_calculated)": false}, "structure": {"cell": {"a": 7.827, "c": 9.849}, "sites": [["Cs", "3a", 0, 0, 0], ["Ge", "3a", 0, 0, 0.4767], ["Br", "9b", 0.1606, 0.8394, 0.3423]], "relaxed_in": "r²SCAN+rVV10", "starting_structure": "a calculated one from the Materials Project"}, "notes_on_the_results": {"notes": ["Band gap by G₀W₀: 2.20 eV, direct, at the zone-boundary point k = (0, 0, 1.5). Here k is in the reciprocal axes of the conventional cell.", "The bands' curvature at r²SCAN's least direct gap suggests an exciton with a radius of 34 Å, too wide for the equation's k-meshes, so the equation wasn't tried. The Wannier–Mott model stands in, with r²SCAN's masses and an electronic permittivity of 5.07 by perturbation theory. It gives a binding energy of 0.04 eV. The exciton's brightness isn't calculated.", "Optical gap: 2.16 eV, with a numerical error of about 0.06 eV."], "on_the_method": {"caveats": ["The bands' curvature at r²SCAN's least direct gap suggests an exciton with a radius of 34 Å, too wide for the equation's k-meshes, so the equation wasn't tried. The Wannier–Mott model stands in, with r²SCAN's masses and an electronic permittivity of 5.07 by perturbation theory. It gives a binding energy of 0.04 eV."], "uncertainty_of_the_calculation": {"optical gap": "0.06 eV"}}}, "run_times": {"this_calculation": ["G₀W₀@r²SCAN quasiparticle energies with their ground state, 6 runs (5 atoms): from 5 s (2 k-points, 418 bands, 100 eV screening cutoff) to 54 s (2 k-points, 1,695 bands, 260 eV screening cutoff) on 4 vCPUs (AMD EPYC), summing to 2.5 min.", "G₀W₀@r²SCAN quasiparticle energies with their ground state (5 atoms, 6×6×6 k-mesh, 418 bands, 100 eV screening cutoff): 87 s on 16 vCPUs (Intel Xeon).", "r²SCAN+rVV10 single point with band energies (5 atoms, 54 k-points, bands at 36 k-points): 6 s on 4 vCPUs (AMD EPYC).", "r²SCAN single point, 2 runs (5 atoms): 3 s (54 k-points) and 6 s (256 k-points) on 4 vCPUs (AMD EPYC).", "r²SCAN single point with band energies, 4 runs (5 atoms): from 7 s (54 k-points, bands at 17 k-points) to 12 s (54 k-points, bands at 69 k-points) on 4 vCPUs (AMD EPYC), summing to 36 s.", "r²SCAN DFPT permittivity and Born charges with their ground state (5 atoms, 256 k-points, 800-point non-uniform k-mesh for the field's response in a reduced basis): 88 s on 16 vCPUs (AMD EPYC).", "Together these used 60 vCPU-minutes."]}}